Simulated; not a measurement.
{"formula": "Li6VO5Cl", "space_group": "F-43m", "property": "refractive index and optical absorption", "method": {"name": "r²SCAN by independent particles, moved to HSE06's gap, without excitons, local fields, phonons or spin–orbit coupling", "program": "dft", "known_error": "In our tests on 54 crystals with direct gaps over 1.2 eV, it missed the refractive index measured below the gap by 3% on average, while Abbe numbers were about a quarter too high, and absorption near the edge was often only half the measured."}, "notes": ["The onsets share the error of HSE06's gap. In our tests on 35 oxides of early transition metals to which it gave over 4 eV, HSE06's gap was always wider than the measured one, mostly an edge of absorption, by 1.0 eV on average.", "The remaining notes are on the crystal's structure and ground state.", "In a chromate or an alkali metal's vanadate, the gap in r²SCAN can be too wide, as four were by 15 to 23% in our tests."], "values": {"refractive_index_at_long_wavelengths": 1.76, "electronic_permittivity": 3.11, "refractive_index_at_589_nm": 1.79, "abbe_number": 35, "onset_of_direct_absorption_at_1_per_μm_eV": 5.06, "onset_above_band_gap_eV": 0.04, "onset_of_direct_absorption_at_10_per_μm_eV": 5.2, "direct_absorption_at_589_nm_per_μm": 0, "efficiency_of_an_ideal_solar_cell_0.5_μm_thick_by_direct_absorption_percent": 0.0}, "structure": {"cell": {"a": 8.39}, "sites": [["Li", "24f", 0.2337, 0, 0], ["V", "4c", 0.25, 0.25, 0.25], ["O", "4a", 0, 0, 0], ["O", "16e", 0.3673, 0.3673, 0.3673], ["Cl", "4d", 0.75, 0.75, 0.75]], "relaxed_in": "r²SCAN", "starting_structure": "a calculated one from the Open Quantum Materials Database"}, "ground_state": {"method": "r²SCAN", "program": "dft", "energy_above_hull_meV_per_atom": 26, "magnetic_order": "none"}, "notes_on_the_results": {"notes": ["Every transition is moved up by 1.26 eV, which makes the least direct gap 5.04 eV, as in HSE06. The band gap in HSE06 is 5.02 eV, and without phonons nothing is absorbed between the two.", "The transition across r²SCAN's least direct gap, at X, is forbidden or nearly so: its Kane energy 2|p|²/m is under 0.01 eV. The first transition at that point whose mean Kane energy is 1 eV or more lies 1.09 eV higher.", "Up to 12 eV, the mean ε₂, smoothed by 0.1 eV, has 6 peaks, of which the lowest in energy and the most prominent are 0.42 at 5.2 eV, 5.9 at 6.5 eV, 5.9 at 8.6 eV and 4.4 at 10.3 eV."]}, "run_times": {"this_property": ["HSE06 single point with band energies (13 atoms, 4×4×4 k-mesh, bands at 1 k-point): 12 s on 16 vCPUs (Intel Xeon).", "r²SCAN single point with independent-particle optics (13 atoms, 5×5×5 k-mesh, 74 bands, k·p interpolation between the k-points): 26 s on 4 vCPUs (Intel Xeon).", "r²SCAN single point with independent-particle optics (13 atoms, 5×5×5 k-mesh, 1 k-point for the optics, 27 empty bands): 11 s on 4 vCPUs (Intel Xeon).", "Together these used 5.7 vCPU-minutes."]}}